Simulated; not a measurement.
{"formula": "LiY2Ir", "space_group": "Fm-3m", "property": "relaxed structure and formation energy", "method": {"name": "r²SCAN", "program": "dft", "known_error": "On alloys and other crystals with few anions or none in our tests, it missed measured formation enthalpies by 0.05 eV per atom and volumes by 1.5% on average. Its competing phases and elements may have used any of our builds. Put on one zero, their energies agreed within 0.13 meV per atom in nine of ten, but about one magnetic run in fifty ended in another state."}, "notes": ["A learned potential took the relaxation's first steps, and DFT finished it. No distortion of lower symmetry was looked for, except any that an order of spins or orbitals brings, so the crystal may be unstable against one.", "The values with spin–orbit coupling rest on a further run, with no atom moved. All the others leave it out.", "The hull is built from a list of measured and predicted phases of these elements, in the same method. Most of those were relaxed by a learned potential and then loosely by DFT, which in a few left the potential's cell as it was.", "In our tests the cohesive energies of 22 transition metals missed by 0.4 eV per atom on average, and a compound carries its elements' errors in proportion.", "The states at the Fermi level are averaged over about 0.1 eV.", "The formation energy is relative to bcc Li, hcp Y (ferromagnetic in r²SCAN, unlike the real metal; the moments lower that metal by about 40 meV per Y atom) and fcc Ir.", "Our list of phases has no other structure of this formula, so none was compared.", "The relaxed crystal is itself among the listed phases, one from the Materials Project."], "values": {"formation_energy_eV_per_atom": -0.59, "energy_above_hull_meV_per_atom": 0, "cohesive_energy_eV_per_atom": 4.83, "band_gap_eV": 0.0, "states_at_fermi_level_per_eV_per_atom": 0.51, "unenhanced_sommerfeld_coefficient_mJ_per_K2_per_mol_of_atoms": 1.2, "density_g_per_cm3": 7.46, "volume_Å3_per_atom": 20.98, "magnetic_order": "none", "formation_energy_with_spin_orbit_eV_per_atom": -0.587, "band_gap_with_spin_orbit_eV": 0.0, "states_at_fermi_level_with_spin_orbit_per_eV_per_atom": 0.49, "dimensions_of_bonding": 3, "is_polar": false, "nearest_neighbours_Å": {"Li–Y": 3.01, "Y–Ir": 3.01}, "neighbours": {"Li": "8 Y at 3.01 Å and 6 Ir at 3.48 Å", "Y": "4 Li at 3.01 Å, 4 Ir at 3.01 Å and 6 Y at 3.48 Å", "Ir": "8 Y at 3.01 Å and 6 Li at 3.48 Å"}, "lowest_mixture_of_other_formulas": [{"formula": "Y7Ir3", "space_group": "Pnma", "share_of_atoms": 0.417, "formation_energy_eV_per_atom": -0.713, "structure_is_by_analogy": true}, {"formula": "Y5Ir3", "space_group": "P4/ncc", "share_of_atoms": 0.333, "formation_energy_eV_per_atom": -0.832, "structure_is_from": "the Materials Project"}, {"formula": "Li", "share_of_atoms": 0.25}], "energy_above_that_mixture_meV_per_atom": -16}, "structure": {"cell": {"a": 6.95}, "sites": [["Li", "4a", 0, 0, 0], ["Y", "8c", 0.25, 0.25, 0.25], ["Ir", "4b", 0.5, 0.5, 0.5]], "relaxed_in": "r²SCAN", "before_relaxation": {"source": "a calculated one from the Open Quantum Materials Database", "space_group": "Fm-3m", "cell": {"a": 6.954}, "sites": [["Li", "4a", 0, 0, 0], ["Y", "8c", 0.25, 0.25, 0.25], ["Ir", "4b", 0.5, 0.5, 0.5]]}}, "notes_on_the_results": {"notes": ["No lower state came from starting with parallel or opposed spins."]}, "run_times": {"relaxation_and_ground_state": ["The learned potential PET-MAD, first guess at the structure, which DFT may not use (4 atoms): 18 s on 4 vCPUs (AMD EPYC).", "r²SCAN single point, 12 runs: from 4 s (4 atoms, 432 k-points, light settings) to 21 s (8 atoms, 256 k-points, spin-polarised, light settings) on 4 vCPUs (Intel Xeon), summing to 2.1 min.", "r²SCAN relaxation, 2 runs (4 atoms): 9 s (432 k-points, 4 steps) and 21 s (14×14×14 k-mesh, 5 steps) on 4 vCPUs (Intel Xeon).", "r²SCAN single point with band energies (4 atoms, 8×8×8 k-mesh, bands at 108 k-points): 11 s on 4 vCPUs (Intel Xeon).", "r²SCAN single point with density of states (4 atoms, 12×12×12 k-mesh): 14 s on 4 vCPUs (Intel Xeon).", "r²SCAN+SOC single point with density of states (4 atoms, 12×12×12 k-mesh): 19 s on 16 vCPUs (Intel Xeon).", "Together these used 19 vCPU-minutes."]}}